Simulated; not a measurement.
{"formula": "Sr4GeTeI2", "space_group": "P2/m", "property": "spin–orbit splittings at the band edges", "method": {"name": "r²SCAN with spin–orbit coupling", "program": "dft", "known_error": "In our tests on 11 semiconductors with no atom heavier than tellurium, r²SCAN's split-off energies were typically 5% under the measured ones (in Carrier and Wei, arXiv:cond-mat/0403409), while its gaps are usually too narrow, and its spin splittings have had only one test against measurement (Sakano et al., arXiv:1205.3005)."}, "notes": ["The bands, and so the gap, were made self-consistent with spin–orbit coupling, with no atom moved.", "The crystal has an inversion, which with time reversal keeps every level twofold, so no band's spins are split."], "caution": "The crystal's structure or ground state is in some doubt; see the notes after the results.", "structure": {"cell": {"a": 8.245, "b": 4.714, "c": 8.273, "beta": 109.26}, "sites": [["Sr", "2m", 0.2387, 0, 0.7904], ["Sr", "2n", 0.2166, 0.5, 0.2056], ["Ge", "1a", 0, 0, 0], ["Te", "1e", 0.5, 0.5, 0], ["I", "1f", 0, 0.5, 0.5], ["I", "1g", 0.5, 0, 0.5]], "relaxed_in": "r²SCAN+rVV10", "starting_structure": "a calculated one from the Alexandria database"}, "values": {"r²SCAN_gap_without_the_coupling_eV": 0.3, "r²SCAN_gap_with_the_coupling_eV": 0.29, "valence_top_at": "Γ", "conduction_bottom_at": "Γ", "valence_spin_splitting_meV": 0, "valence_spin_splitting_coefficient_α_eV_Å": 0, "conduction_spin_splitting_meV": 0, "conduction_spin_splitting_coefficient_α_eV_Å": 0}, "ground_state": {"method": "r²SCAN+rVV10", "program": "dft", "energy_above_hull_meV_per_atom": 19, "magnetic_order": "none"}, "notes_on_the_results": {"notes": ["Without the coupling, neither edge is a threefold level that lies clear of the other bands, so no split-off energy is given.", "The remaining notes are on the crystal's structure and ground state.", "In r²SCAN+rVV10, a gap as narrow as this crystal's is often half the real one, or less."]}, "run_times": {"this_property": ["r²SCAN single point, 2 runs (8 atoms): 11 s (32 k-points) and 27 s (120 k-points) on 4 vCPUs (Intel Xeon).", "r²SCAN single point with band energies (8 atoms, 80 k-points, bands at 137 k-points): 22 s on 16 vCPUs (Intel Xeon).", "r²SCAN single point with band energies (8 atoms, 80 k-points, bands at 5 k-points): 30 s on 4 vCPUs (Intel Xeon).", "r²SCAN+SOC single point with band energies (8 atoms, 54 k-points, with a search for the band edges over many further k-points): 11 s on 16 vCPUs (AMD EPYC).", "Together these used 13 vCPU-minutes."]}}